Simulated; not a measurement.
{"material": "amorphous SiO₂/largely crystalline HfO₂ with an oxide layer of 50% Tb and 50% W", "family": "dipole layers between amorphous silica and largely crystalline hafnia", "design": {"dopant": "W", "codopant": "Tb", "share": 50}, "added_cations_1e14_per_cm2": {"Tb": 3.63, "W": 3.63}, "method": "Learned potentials made this structure. NEP89 quenched the two films, and PET-MAD relaxed them, and then, with every mass set to 25 u, melted the middle of the stack at 5000 K, held it at 3200 K for 4.5 ps, cooled it to 1400 K in 9 ps and then to 100 K, and relaxed it. r²SCAN in our DFT code at 500 eV (PAW, Γ point, dipole correction) then relaxed it for up to 12 steps, towards 0.12 eV/Å. Atoms tagged 0 stayed where the potentials put them, and those tagged 2 moved as one body. The undoped stacks' and crystalline oxides' values were calculated beforehand in our DFT code, with the same PAW files. A threshold shift is the vacuum step of a blank, which is the same stack with a layer of HfO₂, less this stack's. The learned potential is poor for open 4f shells, so it melted Y in place of Tb, and only the DFT relaxation tells the two apart. There Tb is trivalent, with its 4f electrons held in the core, so their levels are left out of the gap.", "check_against_measurements": "This method missed its check: for six elements, differences between mean shifts were 0.32 V off, where 0.25 was allowed and predicting no change gives 0.44. That supports a large change's direction, and not its size. The other quantities are unchecked. No measured shift was compared for Tb. No measured shift was compared for W.", "limits": "There is no silicon channel, gate metal or fixed charge, and the layer was put at the interface by hand. The potentials have no explicit long-range electrostatics. PET-MAD's energies favour large dipoles more than r²SCAN's do, so it probably exaggerates differences between layers. The slab's free faces can set its gap. The melt's height is fixed by an assumed volume for each oxide, which the added thickness mostly repeats.", "note": "This is one small glass. Its step scatters from glass to glass by 0.6 to 1.2 V, depending on the layer, so only the mean of many is a prediction. A state's shares are as our DFT code divides it among the atoms, and another division would give other shares.", "caution": "Some of these results are doubtful; see the notes after them.", "zero_of_the_shifts": "The blank only adds HfO₂ to HfO₂, which should shift nothing, yet its vacuum step lies 0.26 ± 0.05 V from that of the stack with no layer, for an unknown cause. So the zero of these shifts is unsure by about that much, and those from the blank were mostly more negative than the measured ones. This layer's mean shift is negative from the blank and positive from the stack with no layer, so the calculation doesn't show which way it moves a threshold.", "threshold_shift_of_all_cells_V": {"mean": -0.208, "standard_error": 0.063, "cells": 125, "mean_from_the_stack_with_no_layer": 0.048}, "r2SCAN": {"vacuum_step_hafnia_less_silica_eV": -1.028, "slab_gap_eV": 3.575, "highest_filled_state_shares": {"Si": 0.0, "O": 0.94, "Hf": 0.05, "Tb": 0.0, "W": 0.0}, "lowest_empty_state_shares": {"Si": 0.01, "O": 0.39, "Hf": 0.05, "Tb": 0.01, "W": 0.53}, "threshold_shift_V": -0.813, "largest_force_left_eV_per_angstrom": 0.108, "dopants": {"Tb": {"effective_coordination_number": 5.45, "oxygen_bond_angstrom": 2.307, "share_of_its_oxygens_on_Si": 0.41, "share_of_its_oxygens_on_Hf": 0.36}, "W": {"effective_coordination_number": 4.63, "oxygen_bond_angstrom": 1.836, "share_of_its_oxygens_on_Si": 0.16, "share_of_its_oxygens_on_Hf": 0.47}}, "Si_O_Si_bridges": 44, "oxygens_on_one_Si": 8, "O_O_bonds": 0}, "structure_from_the_learned_potentials": {"cell_angstrom": [10.5, 10.5, 30.0], "elements": "Si O O O O Si Si O O O Si O Si O O Si Si O Si Si O O O O O O O Si O O Si O O O O O O O Si O Si Si O O Si O Si O O O O Si O O O O Si O O O Si O O Si O O Si O O Si Si Si O O O O Hf O O Hf Hf O O O O O Hf O O O O O Hf O O O Hf O O O O O O Hf O O Hf Hf Hf O O O O O Hf O O Hf Hf Hf O O Hf O O Hf O O O O Hf Hf O O Hf O Hf O Hf Hf O Hf Hf O Tb O W O W O Tb O O O O O O O W O O Tb O O Tb O O O O W", "tags": "11111010010010001101010101001101001111001001101010010010000111100101101111211121121112111212112221221111212212122111111222222121212211222212222211111111111111111111111111", "positions_angstrom": [[8.766, 4.298, 11.48], [10.079, 6.734, 12.982], [2.949, 8.32, 10.777], [0.394, 1.023, 12.931], [7.907, 5.38, 12.302], [1.683, 9.349, 5.925], [9.325, 6.533, 9.653], [3.358, 4.165, 8.521], [4.925, 0.256, 5.682], [8.692, 7.455, 10.846], [9.61, 0.079, 6.109], [5.833, 0.377, 8.149], [3.851, 1.79, 11.499], [0.012, 7.313, 8.801], [5.95, 8.423, 5.353], [5.747, 9.278, 8.419], [8.241, 1.92, 9.958], [3.26, 2.921, 12.477], [7.364, 8.308, 6.197], [6.744, 0.741, 11.879], [2.105, 6.207, 7.768], [1.57, 3.035, 14.466], [8.967, 1.576, 5.931], [9.65, 3.36, 12.491], [4.511, 8.769, 7.474], [5.4, 8.812, 9.898], [7.072, 8.589, 7.78], [4.584, 9.181, 5.88], [9.66, 1.526, 10.657], [3.168, 0.314, 11.688], [1.116, 0.447, 8.23], [5.422, 1.639, 11.959], [8.209, 4.13, 6.621], [3.106, 8.949, 5.202], [9.997, 9.459, 14.225], [2.742, 5.161, 13.932], [7.242, 0.707, 10.353], [6.462, 9.776, 12.475], [8.014, 2.541, 6.853], [8.266, 6.064, 8.522], [0.803, 10.063, 13.578], [0.682, 6.831, 7.397], [0.907, 7.991, 6.318], [1.185, 9.183, 12.212], [5.907, 8.269, 12.872], [1.533, 2.036, 8.215], [9.639, 1.752, 12.288], [8.243, 2.182, 8.425], [1.907, 5.571, 10.491], [2.145, 10.183, 7.237], [6.48, 2.259, 6.446], [2.165, 9.738, 11.022], [10.131, 0.107, 7.667], [10.202, 5.732, 6.741], [8.121, 1.137, 12.787], [7.892, 6.78, 6.028], [8.597, 5.654, 6.972], [3.987, 2.076, 7.255], [8.492, 9.428, 5.79], [9.697, 5.116, 10.416], [3.084, 3.558, 13.997], [4.105, 6.404, 9.447], [7.751, 3.282, 10.708], [5.31, 1.259, 6.886], [0.48, 10.253, 5.231], [3.622, 2.066, 9.916], [3.064, 2.584, 8.453], [1.404, 10.313, 9.719], [5.126, 7.311, 11.838], [2.675, 5.5, 9.088], [4.39, 7.636, 10.402], [8.601, 6.859, 12.406], [6.122, 7.944, 17.824], [2.165, 1.795, 16.752], [1.829, 9.259, 22.984], [4.21, 3.086, 15.048], [6.815, 9.303, 19.422], [8.187, 0.422, 18.909], [8.827, 9.259, 22.983], [3.482, 9.524, 18.919], [1.576, 6.77, 20.707], [3.579, 8.932, 24.797], [3.838, 5.283, 17.571], [0.018, 5.266, 21.069], [9.141, 3.129, 19.972], [1.824, 1.286, 22.783], [0.072, 4.286, 18.946], [8.831, 5.445, 18.947], [4.971, 8.425, 20.018], [5.328, 4.007, 22.983], [4.771, 2.86, 18.763], [8.829, 4.011, 22.986], [5.524, 6.683, 20.753], [7.229, 7.855, 20.823], [3.577, 1.24, 24.737], [0.077, 6.492, 24.748], [3.579, 10.371, 23.266], [9.774, 10.073, 16.969], [7.078, 6.49, 24.742], [1.829, 4.01, 22.981], [10.442, 7.863, 20.818], [6.845, 2.585, 20.663], [3.596, 0.132, 21.096], [5.139, 1.528, 20.525], [0.08, 3.681, 24.796], [6.985, 0.045, 21.12], [5.328, 7.786, 24.373], [0.077, 10.373, 23.267], [8.574, 1.462, 17.179], [7.076, 3.681, 24.798], [9.852, 1.757, 15.487], [0.077, 8.934, 24.796], [8.826, 1.287, 22.786], [3.644, 5.582, 20.982], [3.365, 4.185, 19.444], [2.425, 8.204, 19.79], [7.251, 2.907, 17.653], [7.292, 4.037, 19.341], [8.903, 6.701, 20.632], [8.827, 7.787, 24.374], [8.829, 6.538, 22.789], [3.579, 6.49, 24.745], [5.327, 2.535, 24.372], [5.325, 1.286, 22.786], [0.077, 1.24, 24.739], [1.92, 1.382, 20.642], [7.076, 8.932, 24.797], [3.606, 2.751, 20.987], [5.326, 6.534, 22.789], [8.653, 8.192, 18.785], [8.828, 2.535, 24.372], [1.827, 7.788, 24.377], [4.359, 10.47, 15.903], [7.15, 5.312, 21.154], [0.078, 5.125, 23.274], [5.329, 9.257, 22.981], [3.579, 5.124, 23.272], [7.078, 1.239, 24.744], [8.668, 1.338, 20.68], [7.078, 5.122, 23.271], [1.826, 6.538, 22.792], [1.828, 2.535, 24.369], [7.079, 10.373, 23.27], [3.578, 3.681, 24.797], [2.244, 6.214, 16.252], [2.31, 7.706, 14.483], [5.424, 6.372, 17.218], [0.041, 0.61, 21.053], [0.834, 2.672, 16.12], [1.616, 3.124, 19.605], [7.977, 9.838, 14.569], [1.693, 5.588, 19.046], [2.855, 8.688, 17.018], [5.786, 5.553, 19.06], [5.308, 0.209, 18.864], [4.384, 7.145, 15.91], [10.171, 2.626, 17.768], [7.426, 7.712, 13.242], [9.444, 8.353, 17.166], [0.917, 4.451, 16.761], [7.131, 0.78, 15.947], [5.175, 1.964, 16.683], [2.21, 0.467, 18.953], [6.623, 5.482, 16.393], [1.681, 6.574, 12.524], [0.344, 7.297, 16.935], [4.961, 8.68, 14.088], [2.154, 10.213, 14.501], [8.191, 8.087, 15.953], [3.456, 9.024, 15.306]]}, "structure_after_r2SCAN": {"cell_angstrom": [10.5, 10.5, 30.0], "elements": "Si O O O O Si Si O O O Si O Si O O Si Si O Si Si O O O O O O O Si O O Si O O O O O O O Si O Si Si O O Si O Si O O O O Si O O O O Si O O O Si O O Si O O Si O O Si Si Si O O O O Hf O O Hf Hf O O O O O Hf O O O O O Hf O O O Hf O O O O O O Hf O O Hf Hf Hf O O O O O Hf O O Hf Hf Hf O O Hf O O Hf O O O O Hf Hf O O Hf O Hf O Hf Hf O Hf Hf O Tb O W O W O Tb O O O O O O O W O O Tb O O Tb O O O O W", "tags": "11111010010010001101010101001101001111001001101010010010000111100101101111211121121112111212112221221111212212122111111222222121212211222212222211111111111111111111111111", "positions_angstrom": [[8.637, 4.3, 11.456], [9.863, 6.631, 13.025], [2.905, 8.377, 10.563], [0.182, 0.874, 12.866], [7.721, 5.392, 12.205], [1.683, 9.349, 5.925], [9.311, 6.542, 9.657], [3.358, 4.165, 8.521], [4.925, 0.256, 5.682], [8.661, 7.474, 10.828], [9.61, 0.079, 6.109], [5.833, 0.377, 8.149], [3.696, 1.778, 11.507], [0.012, 7.313, 8.801], [5.95, 8.423, 5.353], [5.747, 9.278, 8.419], [8.083, 1.925, 9.953], [2.951, 2.877, 12.411], [7.364, 8.308, 6.197], [6.539, 0.766, 11.905], [2.105, 6.207, 7.768], [1.158, 2.82, 14.353], [8.967, 1.576, 5.931], [9.465, 3.318, 12.479], [4.511, 8.769, 7.474], [5.423, 8.776, 9.888], [7.072, 8.589, 7.78], [4.584, 9.181, 5.88], [9.473, 1.482, 10.661], [3.063, 0.281, 11.687], [1.116, 0.447, 8.23], [5.248, 1.707, 12.037], [8.209, 4.13, 6.621], [3.106, 8.949, 5.202], [9.869, 9.239, 14.106], [2.287, 5.002, 13.947], [7.02, 0.773, 10.369], [6.195, 9.81, 12.49], [8.014, 2.541, 6.853], [8.266, 6.064, 8.522], [0.641, 9.907, 13.47], [0.682, 6.831, 7.397], [0.907, 7.991, 6.318], [1.087, 9.078, 12.092], [5.716, 8.28, 12.88], [1.533, 2.036, 8.215], [9.459, 1.7, 12.283], [8.243, 2.182, 8.425], [1.854, 5.549, 10.448], [2.145, 10.183, 7.237], [6.48, 2.259, 6.446], [2.09, 9.712, 10.969], [10.131, 0.107, 7.667], [10.202, 5.732, 6.741], [7.934, 1.11, 12.781], [7.892, 6.78, 6.028], [8.597, 5.654, 6.972], [3.987, 2.076, 7.255], [8.492, 9.428, 5.79], [9.651, 5.127, 10.457], [2.663, 3.408, 13.95], [4.095, 6.383, 9.435], [7.628, 3.325, 10.638], [5.31, 1.259, 6.886], [0.48, 10.253, 5.231], [3.59, 2.04, 9.912], [3.064, 2.584, 8.453], [1.311, 10.343, 9.717], [4.952, 7.321, 11.835], [2.675, 5.5, 9.088], [4.34, 7.646, 10.357], [8.434, 6.856, 12.369], [5.61, 7.7, 17.64], [1.69, 1.71, 16.712], [1.142, 8.976, 22.832], [3.771, 2.921, 14.993], [6.17, 9.045, 19.25], [7.552, 0.16, 18.757], [8.14, 8.976, 22.83], [2.823, 9.298, 18.816], [0.917, 6.504, 20.559], [2.892, 8.65, 24.644], [3.256, 5.107, 17.45], [-0.658, 4.991, 20.913], [8.487, 2.821, 19.776], [1.138, 1.003, 22.63], [-0.588, 4.056, 18.812], [8.154, 5.178, 18.823], [4.34, 8.161, 19.809], [4.641, 3.724, 22.83], [4.303, 2.736, 18.721], [8.142, 3.728, 22.834], [4.859, 6.441, 20.606], [6.568, 7.598, 20.659], [2.891, 0.957, 24.584], [-0.61, 6.209, 24.595], [2.893, 10.089, 23.114], [9.172, 9.859, 16.785], [6.391, 6.208, 24.59], [1.142, 3.728, 22.829], [9.787, 7.586, 20.668], [6.222, 2.316, 20.6], [2.92, -0.135, 20.923], [4.507, 1.275, 20.422], [-0.606, 3.398, 24.643], [6.315, -0.228, 20.97], [4.641, 7.504, 24.22], [-0.61, 10.091, 23.115], [8.043, 1.266, 17.108], [6.39, 3.398, 24.645], [9.384, 1.485, 15.337], [-0.61, 8.652, 24.643], [8.139, 1.004, 22.633], [2.989, 5.298, 20.826], [2.706, 3.92, 19.307], [1.818, 7.923, 19.681], [6.697, 2.676, 17.544], [6.599, 3.764, 19.243], [8.235, 6.443, 20.487], [8.14, 7.504, 24.221], [8.142, 6.255, 22.636], [2.892, 6.208, 24.592], [4.64, 2.252, 24.22], [4.639, 1.003, 22.634], [-0.609, 0.958, 24.586], [1.228, 1.112, 20.479], [6.389, 8.649, 24.644], [2.93, 2.469, 20.813], [4.639, 6.251, 22.636], [8.043, 7.95, 18.646], [8.141, 2.253, 24.219], [1.14, 7.505, 24.224], [3.965, 10.24, 15.989], [6.467, 5.05, 21.022], [-0.609, 4.843, 23.121], [4.642, 8.974, 22.828], [2.892, 4.842, 23.119], [6.392, 0.957, 24.591], [7.998, 1.066, 20.546], [6.392, 4.84, 23.118], [1.14, 6.255, 22.639], [1.141, 2.253, 24.216], [6.392, 10.091, 23.117], [2.891, 3.399, 24.644], [1.715, 6.055, 16.099], [1.953, 7.621, 14.345], [4.891, 6.119, 17.073], [-0.638, 0.328, 20.92], [0.34, 2.484, 15.976], [0.943, 2.869, 19.476], [7.894, 9.833, 14.531], [1.051, 5.322, 18.903], [2.4, 8.417, 16.904], [5.204, 5.369, 18.916], [4.659, 0.002, 18.755], [3.928, 6.906, 15.72], [9.624, 2.446, 17.576], [7.264, 7.752, 13.145], [8.9, 8.12, 17.062], [0.355, 4.263, 16.553], [6.677, 0.642, 15.807], [4.719, 1.781, 16.605], [1.447, 0.157, 18.812], [6.066, 5.172, 16.276], [1.431, 6.457, 12.471], [-0.178, 7.091, 16.871], [4.736, 8.578, 14.1], [1.976, 10.106, 14.4], [7.755, 7.862, 15.76], [3.153, 8.822, 15.249]]}, "notes_on_the_results": {"known_limit": "Where our DFT code holds a lanthanide's 4f shell in the core, it uses pslibrary's PAW files with an added f projector. That projector was set by agreement with VASP, so a repeat in VASP isn't wholly independent. "}, "run_times": ["melt and quench of 2 cells with the learned potential PET-MAD, 64 runs (170 atoms): 2,822 to 5,839 s each on 4 vCPUs (AMD EPYC, Intel Xeon).", "r²SCAN relaxation in our DFT code, 128 runs (170 atoms): 163 to 1,241 s each on 16 vCPUs (AMD EPYC, Intel Xeon).", "HSE06 single point in our DFT code, 3 runs (170 atoms): 606 to 1,069 s each on 16 vCPUs (AMD EPYC, Intel Xeon)."]}